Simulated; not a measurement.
{"formula": "Cu3Ag", "space_group": "P2_1/m", "property": "orbital make-up of the electronic states", "method": {"name": "r²SCAN, with Löwdin's projections of the states", "program": "our DFT code", "known_error": "In our tests on 61 crystals, our DFT code and VASP agreed within 0.05 eV on a centre and 1 point on a share nine times in ten, but another choice of orbitals often changes a share by 10 to 60% of itself, and typically moves a centre by 0.1 eV, or by 0.3 for an early metal's d and 0.7 for a metal's p."}, "notes": ["Our DFT code projects the states on free atoms' orbitals, made orthogonal by Löwdin's method, and our own script averages over energy, so counts and shares are approximate.", "A shell's centre is the mean energy of the middle 80% of its filled states, over all its element's atoms, and its marks are the means around their 10% and 90% points. Its count includes its share of the bonds, so a formally empty shell has one too.", "Energies are from the Fermi level, and states are counted down to −12 eV. A shell may have gaps between its marks, so its centre is a mean and needn't be a level. Weight in a distant band can pull a mark far out, and the centre too.", "Densities of states are of both spins, and are converged to about 5%, except beside narrow peaks and in dips. Those at the Fermi level are averaged over about 0.1 eV, so beside a steep edge they take in its tail."], "caution": "Some of these results are doubtful; see the notes after them.", "values": {"filled_shells": {"Cu 3d": {"electrons_per_atom": 9.8, "centre_eV": -2.81, "lower_mark_eV": -4.3, "upper_mark_eV": -1.8}, "Ag 4d": {"electrons_per_atom": 9.8, "centre_eV": -5.27, "lower_mark_eV": -6.6, "upper_mark_eV": -3.1}}, "states_at_the_fermi_level_per_eV_per_atom": 0.28, "mean_states_per_eV_per_atom_in_ranges_from_the_fermi_level": {"−1.5 to 0 eV": 0.32, "−0.3 to 0 eV": 0.28, "0 to 0.3 eV": 0.27, "0 to 1.5 eV": 0.26}, "shares_at_the_fermi_level_percent": {"Cu 3d": 25, "Ag 4d": 4, "the rest": 71}, "states_at_the_fermi_level_per_eV_per_atom_of_its_element": {"Cu 3d": 0.092, "Ag 4d": 0.047}}, "structure": {"cell": {"a": 5.365, "b": 2.693, "c": 7.191, "beta": 90.62}, "sites": [["Cu", "2e", 0.1101, 0.25, 0.3843], ["Cu", "2e", 0.1231, 0.25, 0.8624], ["Cu", "2e", 0.6361, 0.25, 0.3907], ["Ag", "2e", 0.6322, 0.25, 0.862]], "relaxed_in": "r²SCAN", "starting_structure": "a calculated one from the Open Quantum Materials Database"}, "ground_state": {"method": "r²SCAN", "program": "our DFT code", "energy_above_hull_meV_per_atom": 93, "magnetic_order": "none"}, "notes_on_the_results": {"notes": ["Within 1.5 eV of the Fermi level the density of states, per eV and atom and averaged over about 0.1 eV, is highest (0.46) at the lower end of that range. Within 1.5 eV of the Fermi level it is lowest (0.25) at +0.90 eV.", "The rest of the states lies in shells that aren't named, such as most elements' outer s, or in no orbital, as between the atoms. At the Fermi level it is so large that the named shells are a poor description. Most metals' empty p shells aren't projected on, so their neighbours' counts and shares take in part of that weight.", "The remaining notes are on the crystal's structure and ground state.", "Another structure of this formula, one from OQMD in space group P4/nmm, lies 36 meV per atom below the crystal."]}, "run_times": {"this_property": ["Our DFT code, r²SCAN single point with density of states (8 atoms, 455 k-points, 2,592-point k-mesh for the density of states): 29 s on 16 vCPUs (AMD EPYC)."]}}